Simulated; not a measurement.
{"material": "amorphous C₅₀H₃₁Si₁₉ at 1.668 g/cm³", "nominal_atomic_percent": {"C": 50.0, "H": 31.0, "Si": 19.0}, "how_its_cells_were_made": "Learned potentials (NEPs) cooled 6 melts of about 129 atoms (starting temperature 3400 to 3800 K) at 7.9 to 130 K/ps, at the stated density. Of several coolings of each, the amorphous one of lowest energy was annealed by the learned potential PET-MAD. The amorphous ones were 5 from NEP89 and 1 from the NEP fitted to PBEsol. VASP, in r²SCAN+rVV10 without spin, then relaxed each glass's atoms at 0 K. Springs hindered gas molecules from forming while it was hot. The density is an input. So fast a quench leaves far more dangling bonds than a real film has, and the composition may really crystallise or unmix.", "remarks": ["Some of these results are doubtful; see the notes after them."], "cell": "Number 2 of 6. One cell's values scatter about the glass's.", "atoms_in_the_cell": {"C": 65, "H": 40, "Si": 25}, "structure": {"method": "A learned potential's quench, last relaxed in r²SCAN+rVV10 by our DFT code.", "cubic_cell_side_angstrom": 11.489, "positions_angstrom": {"C": [[7.34, 0.4, 5.99], [6.14, 5.16, 1.19], [1.34, 1.25, 6.24], [0.63, 8.35, 9.74], [0.94, 5.15, 4.08], [5.55, 9.44, 6.64], [9.29, 0.05, 2.35], [3.75, 1.15, 2.83], [2.53, 0.45, 2.84], [4.96, 10.58, 3.43], [4.91, 0.49, 3.25], [2.84, 7.62, 4.87], [8.27, 0.5, 3.23], [0.16, 0.25, 2.29], [9.26, 9.19, 9.55], [10.13, 9.36, 0.34], [1.33, 1.04, 2.35], [2.12, 10.08, 0.01], [3.65, 5.58, 7.91], [1.76, 4.45, 9.17], [7.93, 0.11, 9.46], [2.52, 10.56, 3.19], [2.81, 6.2, 6.96], [5.08, 5.73, 7.71], [3.73, 9.89, 3.28], [5.39, 5.14, 10.1], [2.08, 3.52, 5.46], [3.42, 6.89, 5.89], [5.81, 3.34, 5.2], [7.88, 1.78, 3.49], [3.59, 5.24, 1.49], [3.44, 2.18, 6.97], [5.21, 0.8, 8.04], [1.66, 0.08, 6.9], [3.82, 0.99, 7.58], [4.85, 4.6, 1.67], [10.32, 2.34, 1.89], [2.25, 2.33, 6.24], [7.48, 6.12, 10.89], [3.19, 4.87, 9.07], [6.25, 5.44, 11.2], [1.28, 9.83, 3.3], [6.13, 8.21, 6.79], [9.37, 10.03, 10.68], [8.76, 11.3, 10.57], [5.56, 11.42, 0.24], [4.06, 4.62, 10.11], [6.16, 9.83, 3.75], [0.92, 4.02, 4.88], [3.73, 2.51, 2.34], [5.9, 5.52, 8.8], [10.38, 0.87, 2.07], [0.08, 2.83, 1.17], [7.52, 10.57, 8.6], [7.45, 1.47, 9.0], [4.55, 8.66, 10.0], [4.88, 3.29, 2.13], [2.9, 11.41, 7.53], [2.51, 3.07, 1.9], [2.48, 4.42, 1.54], [5.98, 1.67, 8.74], [1.32, 2.33, 1.84], [8.23, 9.38, 8.63], [8.18, 6.75, 0.43], [0.15, 10.38, 2.72]], "H": [[5.83, 1.04, 3.29], [7.86, 2.29, 9.59], [4.87, 2.92, 4.85], [6.13, 0.82, 0.55], [4.16, 7.95, 9.27], [5.57, 2.61, 9.1], [1.41, 3.95, 8.26], [4.66, 9.64, 9.52], [6.89, 4.37, 1.35], [2.98, 4.11, 5.33], [0.96, 9.14, 9.05], [5.7, 3.76, 6.19], [0.07, 2.46, 0.14], [5.85, 2.83, 2.28], [11.45, 3.54, 5.11], [6.11, 4.15, 4.53], [2.19, 10.68, 10.59], [1.94, 5.49, 3.83], [10.23, 2.83, 2.87], [3.16, 10.45, 7.97], [1.37, 7.54, 9.69], [4.58, 9.49, 6.15], [0.41, 1.31, 5.68], [1.52, 4.85, 1.3], [1.62, 3.77, 10.01], [2.27, 10.72, 0.88], [8.92, 0.57, 11.33], [5.55, 8.31, 10.29], [0.04, 3.92, 1.11], [5.73, 11.24, 10.68], [9.44, 2.63, 1.31], [4.51, 0.12, 0.44], [0.97, 10.73, 6.89], [8.08, 2.61, 2.82], [10.32, 4.17, 8.83], [1.1, 5.31, 9.33], [3.7, 4.05, 10.95], [1.73, 6.13, 7.05], [5.91, 10.57, 0.83], [4.12, 3.02, 7.01]], "Si": [[7.21, 2.12, 5.16], [7.28, 6.53, 2.07], [8.98, 8.71, 4.08], [9.89, 7.36, 0.1], [0.52, 7.15, 1.41], [9.29, 4.68, 7.87], [7.67, 6.0, 9.01], [6.29, 10.99, 7.27], [7.63, 10.68, 4.47], [9.93, 9.79, 2.21], [10.74, 8.04, 5.43], [3.42, 8.74, 11.46], [8.77, 6.3, 3.98], [10.39, 7.71, 9.35], [0.52, 9.05, 0.03], [3.8, 8.04, 3.35], [6.09, 7.96, 3.6], [11.16, 6.37, 3.53], [7.77, 7.91, 7.63], [5.31, 6.73, 6.08], [2.95, 7.01, 1.41], [8.36, 1.45, 7.21], [9.82, 6.85, 7.19], [1.23, 8.37, 4.47], [9.22, 3.19, 6.07]]}}, "density": {"method": "It's an input.", "g_per_cm3": 1.67}, "pressure": {"method": "The static pressure at that density, in r²SCAN+rVV10 by our DFT code.", "known_error": "It was within 1.5 GPa of VASP's in 19 films. It depends on the quench, and isn't a prediction of a deposited film's stress.", "gpa": 0.3}, "thermal_conductivity": {"method": "Calculated by the harmonic theory of Allen and Feldman, in r²SCAN+rVV10 without spin, by our plane-wave PAW DFT code. That relaxed the cell's atoms again at its volume, to 0.003 eV/Å, and found its force constants by perturbation theory, at 500 eV and the k-point (¼, ¼, ¼). They were interpolated to 4×4×4 wavevectors. The long-ranged forces of the Born charges are left out in this cell, where the filled and empty levels at that k-point, which may be a defect's, lie within 0.5 eV, and the levels there are smeared by 0.05 eV. A mode's diffusivity sums its couplings to the others by the heat flux, and we gave that sum's delta function a Gaussian's standard deviation of 1.9 meV, which is four spacings of the lower half of the modes. The modes have Bose–Einstein statistics, and the structure is frozen at every temperature. Anharmonicity, the long free paths of sound waves, any electrons' heat and a film's interfaces are left out.", "known_error": "It failed its check, and can read far too low. For 17 films of silicon nitride, silicon and carbon at room temperature, it gave a median 0.7 of the measured value, and 0.4 to 1.0 for eight in ten. It told them apart no better than one constant does. Hydrogenated silicon came out at a third of the measured value, and a bulk diamond-like carbon at under a tenth. Three carbon films read 0.8 to 1.5 at room temperature, and 0.4 to 0.9 at 100 K.", "at_300_k_w_per_m_k": 0.541, "along_x_y_and_z_at_300_k_w_per_m_k": [0.597, 0.553, 0.472], "by_temperature_w_per_m_k": {"100 K": 0.279, "150 K": 0.385, "200 K": 0.457, "250 K": 0.506, "300 K": 0.541, "400 K": 0.585, "500 K": 0.61, "600 K": 0.627}}, "notes_on_the_results": {"remarks": ["The cells together hold free molecules, which a real film might lose: 2 CH4."]}, "run_times": ["r²SCAN+rVV10 relaxation, perturbation theory and Allen–Feldman sums in our DFT code (130 atoms): 1,609 s on 16 vCPUs (AMD EPYC)."]}